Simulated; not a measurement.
{"title": "Selective deposition: MoO₂Cl₂ [dichlorodioxomolybdenum] on a layer of the inhibitor thiophene on bare TiN(100)", "layer": {"each_molecule_binds_by": "thiophene → C₄H₃S* + ½ H₂", "molecules_in_the_full_cell": 7, "molecules_per_nm2": 3.9, "note": "The layer is taken as given here, whether or not it would form and last at a process's temperature."}, "notation": "A star marks what is bound to the surface, and an inhibitor's group is written as its formula in square brackets.", "series": [{"series": "Selective deposition: MoO₂Cl₂ [dichlorodioxomolybdenum] on a layer of thiophene on each surface", "what_changes": "the surface"}, {"series": "Selective deposition: each precursor on a layer of thiophene on bare TiN(100)", "what_changes": "the precursor"}, {"series": "Selective deposition: MoO₂Cl₂ [dichlorodioxomolybdenum] on a layer of each inhibitor on bare TiN(100)", "what_changes": "the inhibitor"}], "method": {"slab": "The slab was cut from the bulk crystal, with 4 atomic layers. The lowest 2 are held at the bulk's places. Its pattern was then repeated in a wider cell. Learned potentials proposed the layer's packing. For this record DFT relaxed all but the 80 held atoms of the slab's 216 (Ti₈₀C₂₈H₂₁N₈₀S₇), in a periodic cell of 13.36 by 13.36 Å at 90° (1.78 nm²) that is 25 Å high. Those atoms and that height are the full layer's.", "dft": "Plane-wave PAW DFT, with a cutoff of 540 eV (around which the plane waves fade out), a 2×2 mesh of k-points shifted from Γ by 0.5 and 0.5 of a step, Gaussian smearing of 0.2 eV and a dipole correction. Each gas is one molecule in a box, at the same cutoff. Structures were converged on r²SCAN+rVV10's own forces, to 0.05 eV/Å, or at worst 0.1, unless a doubt says otherwise, by our optimiser, in which a learned potential only chooses the next point. Each energy is then a single point with a search for lower electronic states, magnetic ones included. The values in optB88-vdW and rev-vdW-DF2 are such single points on r²SCAN+rVV10's structures, and not those methods' own minima or saddles.", "search": "The structures were proposed by the potential PET-MAD (PET-MAD-S 1.6, learned from r²SCAN without spin), with D3(BJ) added. For binding, the whole precursor was dropped on the layer from up to 24 starts, and the lowest were briefly annealed with the layer. A reaction's own start counts as bound too, unless the potential's way in to it has a hump that would hinder it. A lower start behind such a hump is noted, or listed as a reaction if it binds by over 1.8 eV. Each search's energies count from the lowest, in DFT, of a few forms of the layer alone, among them any lower one that it had itself made. These reactions were searched, unless a note says otherwise: the sort that is fastest on the clean face and up to two others, at the roomiest places that the layer leaves, and the likeliest of a few sorts of attack on the inhibitor. For each, the precursor was lowered into the layer from up to 24 starts, held with its bonds half made, and annealed. The lowest structures were climbed to saddles, or scanned along those bonds. Where the top was low, the precursor was also drawn back out by stages, to look for a higher point on its way in. DFT then converged the best path's top and its products, but didn't follow the path between them. A saddle has a negative curvature in DFT along the reacting bonds, and may have soft unstable motions besides. Where none was reached, the top is a structure that springs held, without the springs' energy, which can lie above or below the true saddle. Where the way in has a top too, the values are for the one whose free energy at 500 K is estimated to be higher, and each rate takes whichever is higher by its own method and temperature. A second learned potential also annealed some of the best structures, and its structure is used where DFT found that clearly lower. A lower pose or path, or another reaction altogether, may exist.", "states": "All of these are r²SCAN+rVV10's, unless a key names another method. An atom's number is its place in the cell, and a bonded neighbour is any atom within about 1.3 times the sum of the covalent radii, which at a saddle can be a mere contact. Energies count from the surface before the step, with any arriving gas far away. Atoms' moments are Hirshfeld's. The dipole is the whole cell's, and is positive where its positive end is on top. The room above a site is the mean distance to the inhibitors' nearest heavy atom from points 1.5, 3 and 4.5 Å above it, each counted up to 6 Å. Positions are those of the precursor and the atoms that hold it, with the vacuum along +z.", "rates": "Rates are by transition-state theory, from each named method's energies on r²SCAN+rVV10's structures, with a value for each temperature. The spread is the range of the methods' logarithms. rev-vdW-DF2 and optB88-vdW are close kin, so their agreement shows little. Gases are ideal, with their translation, rigid rotation, symmetry number and spin. Vibrations from the clean face are r²SCAN+rVV10's harmonic ones for the same sort of state without the inhibitor, so they leave out any entropy that crowding takes. Estimated vibrations come from a rule of ours, which turns a gas's rigid motions into soft vibrations and is fitted to calculated ones, so their prefactors are only typical ones. On 919 calculated states, most of them outside that fit, it misses the free energy's thermal part by 12% on average (about 13-fold in a rate at 280 °C), and by far more with bulky ligands, so it's shifted to match a like calculated state where there is one. Every site is taken to cover 0.2 nm², to match the calculated one, to ignore its neighbours and to trap each molecule that strikes it while it's empty. Desorption follows from that by detailed balance. “At once” marks a constant over kT/h, about 10¹³ s⁻¹, where this theory fails and no spread is given. A reaction's rate is how fast an unreacted site is converted for good, if that were its only reaction. A product can fall back until its by-product leaves, or until a further step uses it up, which is assumed to take a second. Only the time that a site spends unreacted is counted, so a rate can exceed that step's. A reaction with no barrier, whose product lies below the bound molecule, is taken straight from the gas, with no wait as that molecule, so its rate is an upper limit. The rate includes the wait for a molecule, so it can't exceed the collisions, and methods that all reach that limit may still differ on the barrier. Tunnelling, other conformers and a weakly bound molecule's free gliding are left out, so the spread isn't the whole error. These are single steps on an ideal face, and not rates of growth."}, "known_errors": ["This method's transition states missed our check against measurements: r²SCAN+rVV10 put 18 of 19, mostly of small molecules on silicon and metals, lower against the gas than experiments do, and was off by 0.38 eV on average (76% of their mean size, or 3.7 decades in a rate at 250 °C), and rev-vdW-DF2 by 0.30 eV (59%). A second check judged r²SCAN+rVV10's mean errors by pass marks that we fixed beforehand. Its measurements are mostly of small molecules, and its desorptions mostly of weakly bound ones, near 200 K. The 55 free-energy barriers to desorption from metals were 22% off, mostly too high, which passes, but is no better than guessing one value for all (rev-vdW-DF2 was 30% off, mostly too low, and misses). Without Au and Ag r²SCAN+rVV10's error is 32%, which would miss. The 31 on bare oxides and graphite were 18% off, which passes (rev-vdW-DF2 was 29% off, and misses). The 20 prefactors of desorption were 1.5 decades off, mostly too high, which only just passes, but is no better than guessing one value for all. The 16 free-energy barriers to a first reaction on metals were 26% off, mostly too low, which misses (rev-vdW-DF2 was 26% off, mostly too low, and misses). The 14 free-energy barriers to a layer's decomposition on metals were 51% off, mostly too high, which misses, and is no better than guessing one value for all (rev-vdW-DF2 was 50% off, and misses). The worst was four times too high, in a perfect layer that left its fragments no free site, and 3 more layers gave no value. The 10 chances that a precursor reacts at a collision were 4.2 decades off, too high in 8, which misses, and is no better than guessing one value for all (rev-vdW-DF2 was 4.0 decades off, too high in 8, and misses). About half of those references are our estimates from the dose that saturates a face, whereas the calculation is for its best site. The 12 chances that H₂ or CH₄ reacts at a collision with a metal were 1.6 decades off, too high in 12, which passes (rev-vdW-DF2 was 1.0 decades off, too high in 10, and passes). The 43 full layers' densities were 27% off, which misses. On metals the outcome was right for 42 of 43 molecules that react on heating, and 18 of 27 that leave whole, which misses. Another 5 of its slowest cases hadn't ended. No rate was checked for a precursor of Mo, Ru or Hf, on a native oxide, or for any precursor on a layer.", "The layer is one packing in a small periodic cell, on an ideal slab, and a missing molecule repeats in every cell. A real layer has a range of gaps, and boundaries and dirt, and can spread aside to make room. A co-reactant can also change it, as by hydrolysing a silane's remaining ligands. So these numbers don't say whether a real film grows. No barrier in a layer has been checked against a measurement.", "Forty cases on layers were searched again, from another seed and with twice the effort. In r²SCAN+rVV10, 76 bound states moved by 0.06 eV on average (5% of the binding), and three were lower by 0.2 to 0.9 eV. 126 reactions' tops moved by 0.15 eV (13% of their mean distance from the gas's level): 12 were lower by 0.2 to 1.3 eV, and 14 higher by 0.2 to 1.0. So the fastest rate at 250 °C moved over a hundredfold on 17 of 75 faces. Both searches share their potentials and their rules for sites, and can miss the same path.", "Outside the rates, energies are electronic ones, extrapolated to no smearing, with no zero-point, thermal or entropy terms and no spin–orbit coupling. They hold for this slab and coverage, and the slab's size wasn't varied for this case.", "These are calculated steps on ideal slabs, and no forecast of whether or where a film grows, even where the methods agree. A rule that we built on such steps called 22 of 50 published cases of selective deposition rightly (44%), where always saying “no selectivity” gets 25."], "on_the_full_layer": {"doubts": ["Some of these results are doubtful; see the notes after them."], "the_layer_alone": {"room_above_the_roomiest_site_Å": 2.9, "work_function_eV": 3.71, "dipole_e_Å": -1.19}, "binding": {"value": {"quantity": "adsorption energy of the whole precursor, which is negative where it binds", "eV": {"r²SCAN+rVV10": -1.89, "optB88-vdW": -1.6, "rev-vdW-DF2": -1.33}, "agreement": "The slab's 3 methods with dispersion agree on the sign, and span 0.56 eV, or 30% of r²SCAN+rVV10's value."}, "held_by": "bonding of its O to the face's Ti and bonding of its Mo to an inhibitor's S", "shortest_distances_Å": {"its Mo to an inhibitor's S": 2.64, "its O to the face's Ti": 1.81}, "height_of_its_Mo_above_the_undisturbed_layer's_highest_heavy_atom_Å": -0.8, "bader_charge_of_the_bound_molecule_e": -0.71, "notes": ["optB88-vdW's values are less sure, since the program warned of the layer alone (density in vacuum).", "rev-vdW-DF2's values are less sure, since the program warned of the layer alone (density in vacuum)."]}, "reactions": [{"sort": "scission of its Mo–Cl bond", "equation": "MoO₂Cl₂ → MoO₂Cl* + Cl*", "outcome": "DFT converged a saddle. On the way in between the inhibitors, the potential found no hump that lay above both its own top of the reaction and a level 1.1 eV under the gas. That top lies below the bound precursor, so no barrier from there was found.", "doubts": ["Some of these results are doubtful; see the notes after them."], "values": [{"quantity": "energy of the saddle, from the layer and the gas apart", "eV": {"r²SCAN+rVV10": -2.08, "optB88-vdW": -1.75, "rev-vdW-DF2": -1.48}, "agreement": "The slab's 3 methods with dispersion agree on the sign, and span 0.60 eV, or 29% of r²SCAN+rVV10's value."}, {"quantity": "that top less the same reaction's on the clean face, each from its own reactants apart, in its own cell and at its own best site, which needn't be the same one", "eV": {"r²SCAN+rVV10": 1.88, "optB88-vdW": 1.74, "rev-vdW-DF2": 1.77}, "agreement": "The slab's 3 methods with dispersion agree on the sign, and span 0.14 eV, or 7% of r²SCAN+rVV10's value."}, {"quantity": "reaction energy with all the products on the surface, from the layer and the gas apart", "eV": {"r²SCAN+rVV10": -2.14, "optB88-vdW": -1.86, "rev-vdW-DF2": -1.61}, "agreement": "The slab's 3 methods with dispersion agree on the sign, and span 0.53 eV, or 25% of r²SCAN+rVV10's value."}], "notes": ["optB88-vdW's values are less sure, since the program warned of the layer alone (density in vacuum).", "rev-vdW-DF2's values are less sure, since the program warned of the reaction's top, the products on the surface and the layer alone (density in vacuum)."], "states": [{"state": "the reaction's top", "energy_eV": -2.08, "lengths_Å": {"Mo217–Cl221": 3.28, "Mo217–Ti140": 3.6, "Cl221–Ti133": 2.3}, "height_of_its_Mo_above_the_undisturbed_layer's_highest_heavy_atom_Å": -1.1, "bonded_neighbours_Å": {"Ti133": "N150 2.12, N146 2.13, N145 2.13, N151 2.13, N113 2.17, Cl221 2.30", "Ti140": "O218 1.85, N142 2.12, N145 2.13, N158 2.13, N146 2.13, N120 2.30", "Mo217": "O219 1.67, O218 1.87, C189 2.13, Cl220 2.32", "Cl221": "Ti133 2.30"}, "bader_charges_e": {"Ti133": 1.96, "Ti140": 2.05, "Mo217": 2.19, "Cl221": -0.62}, "moments_muB": {"cell": 1.09, "Ti133": 0.0, "Ti140": 0.05, "Mo217": 0.81, "Cl221": 0.01}, "work_function_eV": 4.16, "dipole_e_Å": -1.65}, {"state": "the products on the surface", "energy_eV": -2.14, "lengths_Å": {"Mo217–Cl221": 3.68, "Mo217–Ti140": 3.6, "Cl221–Ti133": 2.28}, "height_of_its_Mo_above_the_undisturbed_layer's_highest_heavy_atom_Å": -1.2, "bonded_neighbours_Å": {"Ti133": "N150 2.12, N151 2.13, N145 2.14, N146 2.14, N113 2.20, Cl221 2.28", "Mo217": "O219 1.66, O218 1.97, C189 2.06, Cl220 2.36, S196 2.69", "Cl221": "Ti133 2.28"}, "bader_charges_e": {"Ti133": 1.97, "Ti140": 2.05, "Mo217": 2.12, "Cl221": -0.6}, "moments_muB": {"cell": 0.12, "Ti133": 0.0, "Ti140": 0.01, "Mo217": 0.31, "Cl221": 0.0}, "work_function_eV": 4.14, "dipole_e_Å": -1.64}], "notes_on_the_results": {"doubts": ["Its saddle wasn't followed down to the reactants and the products.", "Bonds that the equation doesn't show have changed in the reaction's top (Ti128–C189 parted), and its energy includes that."]}}, {"sort": "an attack at the S that anchors the inhibitor, with a ligand going to the face's Ti", "equation": "[C₄H₃S]* + MoO₂Cl₂ → Cl* + [C₄H₃S]MoO₂Cl*"}, {"sort": "the reaction of a pose as DFT relaxed it", "equation": "MoO₂Cl₂ → its products* (Mo–Cl parted)", "outcome": "A pose that the learned potential had reached from the gas, with springs keeping the precursor whole, reacted as DFT relaxed it. No barrier before that pose was searched for.", "doubts": ["Some of these results are doubtful; see the notes after them."], "values": [{"quantity": "reaction energy with all the products on the surface, from the layer and the gas apart", "eV": {"r²SCAN+rVV10": -2.37, "optB88-vdW": -2.07, "rev-vdW-DF2": -1.82}, "agreement": "The slab's 3 methods with dispersion agree on the sign, and span 0.55 eV, or 23% of r²SCAN+rVV10's value."}], "notes": ["optB88-vdW's values are less sure, since the program warned of the layer alone (density in vacuum).", "rev-vdW-DF2's values are less sure, since the program warned of the products on the surface and the layer alone (density in vacuum)."], "states": [{"state": "the products on the surface", "energy_eV": -2.37, "height_of_its_Mo_above_the_undisturbed_layer's_highest_heavy_atom_Å": -1.1, "bonded_neighbours_Å": {"Mo217": "O219 1.66, O218 1.91, C189 1.99, Cl220 2.31, Cl221 2.79"}, "bader_charges_e": {"Mo217": 2.21}, "work_function_eV": 4.18, "dipole_e_Å": -1.67}], "notes_on_the_results": {"doubts": ["Bonds that the equation doesn't show have changed in the products on the surface (Ti128–C189 parted), and its energy includes that."]}}], "rates": {"celsius": [250, 400, 550], "gas_pressure_Pa": 10, "log10_collisions_with_a_site_per_second": [4.2, 4.2, 4.1], "the_whole_molecule": {"vibrations": "estimated", "entropy_of_adsorption_J_per_mol_K_at_400_C_and_1_bar": -214, "desorption": {"log10_prefactor_per_second_at_400_C": 19.1, "arrhenius_activation_energy_eV_at_400_C": {"r²SCAN+rVV10": 1.82, "rev-vdW-DF2": 1.26, "optB88-vdW": 1.53}, "log10_rate_constant_per_second": {"r²SCAN+rVV10": [1.6, 5.5, 8.0], "rev-vdW-DF2": [7.0, 9.7, 11.4], "optB88-vdW": [4.4, 7.7, 9.7], "spread": [5.4, 4.2, 3.4]}}, "log10_share_of_sites_taken_if_it_did_not_react": {"r²SCAN+rVV10": [0.0, -1.4, -3.9], "rev-vdW-DF2": [-2.8, -5.5, -7.3], "optB88-vdW": [-0.4, -3.5, -5.6], "spread": [2.8, 4.1, 3.4]}}, "reactions": [{"equation": "MoO₂Cl₂ → MoO₂Cl* + Cl*", "note": "By r²SCAN+rVV10 at 250 °C its product mostly falls back, so its rate rests on the assumed further step, and would be higher if that is quicker.", "vibrations": "from the clean face and estimated", "over_its_transition_state_from_the_bound_molecule": {"log10_rate_constant_per_second": {"r²SCAN+rVV10": ["at once", "at once", "at once"], "rev-vdW-DF2": ["at once", "at once", "at once"], "optB88-vdW": ["at once", "at once", "at once"]}}, "log10_rate_per_site_per_second_if_it_were_the_only_reaction": {"r²SCAN+rVV10": [2.9, 1.1, -1.6], "rev-vdW-DF2": [0.5, -2.8, -4.8], "optB88-vdW": [2.6, -1.0, -3.3], "spread": [2.4, 3.9, 3.2]}}, {"equation": "[C₄H₃S]* + MoO₂Cl₂ → Cl* + [C₄H₃S]MoO₂Cl*, where the inhibitor's group is in square brackets", "note": "No barrier was found on the path to its product. By r²SCAN+rVV10 at 400 °C its product mostly falls back, so its rate rests on the assumed further step, and would be higher if that is quicker.", "vibrations": "estimated", "log10_rate_of_first_reaching_its_product_per_site_per_second": {"r²SCAN+rVV10": [4.2, 4.2, 4.1], "rev-vdW-DF2": [4.2, 4.2, 4.1], "optB88-vdW": [4.2, 4.2, 4.1], "spread": [0.0, 0.0, 0.0]}, "log10_rate_per_site_per_second_if_it_were_the_only_reaction": {"r²SCAN+rVV10": [4.2, 2.8, -0.2], "rev-vdW-DF2": [2.5, -1.2, -3.6], "optB88-vdW": [4.1, 0.6, -2.0], "spread": [1.7, 4.0, 3.4]}}, {"equation": "MoO₂Cl₂ → its products* (Mo–Cl parted)", "note": "No barrier was found on the path to its product. By r²SCAN+rVV10 at 400 °C its product mostly falls back, so its rate rests on the assumed further step, and would be higher if that is quicker.", "vibrations": "estimated", "log10_rate_per_site_per_second_if_it_were_the_only_reaction": {"r²SCAN+rVV10": [4.2, 2.8, -0.2], "rev-vdW-DF2": [2.5, -1.2, -3.6], "optB88-vdW": [4.1, 0.6, -2.1], "spread": [1.7, 4.0, 3.4]}}]}, "notes_on_the_results": {"doubts": ["The program warned of the electronic state or energy of the layer alone (density in vacuum)."]}}, "on_the_layer_with_one_molecule_missing": {"doubts": ["Some of these results are doubtful; see the notes after them."], "the_layer_alone": {"room_above_the_roomiest_site_Å": 3.1, "work_function_eV": 3.66, "dipole_e_Å": -1.14}, "binding": {"value": {"quantity": "adsorption energy of the whole precursor, which is negative where it binds", "eV": {"r²SCAN+rVV10": -4.29, "optB88-vdW": -3.93, "rev-vdW-DF2": -3.69}, "agreement": "The slab's 3 methods with dispersion agree on the sign, and span 0.60 eV, or 14% of r²SCAN+rVV10's value."}, "held_by": "bonding of its O to the face's Ti, bonding of its Mo to the face's N, bonding of its Cl to the face's Ti and bonding of its Mo to an inhibitor's C", "shortest_distances_Å": {"its Mo to the face's N": 2.13, "its O to the face's Ti": 1.76}, "height_of_its_Mo_above_the_undisturbed_layer's_highest_heavy_atom_Å": -2.4, "bader_charge_of_the_bound_molecule_e": -1.26, "notes": ["rev-vdW-DF2's values are less sure, since the program warned of the layer alone (density in vacuum)."]}, "reactions": [{"sort": "scission of its Mo–Cl bond", "equation": "MoO₂Cl₂ → MoO₂Cl* + Cl*", "outcome": "DFT converged a saddle, which in the learned potential leads from the whole precursor to the products.", "doubts": ["Some of these results are doubtful; see the notes after them."], "values": [{"quantity": "energy of the saddle, from the layer and the gas apart", "eV": {"r²SCAN+rVV10": -3.48, "optB88-vdW": -3.18, "rev-vdW-DF2": -2.91}, "agreement": "The slab's 3 methods with dispersion agree on the sign, and span 0.57 eV, or 16% of r²SCAN+rVV10's value."}, {"quantity": "barrier, from the bound precursor to the saddle", "eV": {"r²SCAN+rVV10": 0.8, "optB88-vdW": 0.76, "rev-vdW-DF2": 0.77}, "agreement": "The slab's 3 methods with dispersion span 0.04 eV, or 5% of r²SCAN+rVV10's value."}, {"quantity": "that top less the same reaction's on the clean face, each from its own reactants apart, in its own cell and at its own best site, which needn't be the same one", "eV": {"r²SCAN+rVV10": 0.47, "optB88-vdW": 0.3, "rev-vdW-DF2": 0.34}, "agreement": "The slab's 3 methods with dispersion agree on the sign, and span 0.17 eV, or 36% of r²SCAN+rVV10's value."}, {"quantity": "reaction energy with all the products on the surface, from the layer and the gas apart", "eV": {"r²SCAN+rVV10": -3.95, "optB88-vdW": -3.54, "rev-vdW-DF2": -3.3}, "agreement": "The slab's 3 methods with dispersion agree on the sign, and span 0.65 eV, or 16% of r²SCAN+rVV10's value."}], "notes": ["optB88-vdW's values are less sure, since the program warned of the reaction's top (density in vacuum).", "rev-vdW-DF2's values are less sure, since the program warned of the reaction's top and the layer alone (density in vacuum)."], "states": [{"state": "the reaction's top", "energy_eV": -3.48, "lengths_Å": {"Mo209–Cl213": 4.12, "Mo209–Ti137": 2.97, "Cl213–Ti123": 3.01}, "height_of_its_Mo_above_the_undisturbed_layer's_highest_heavy_atom_Å": -2.5, "bonded_neighbours_Å": {"Ti123": "N103 2.06, N156 2.06, N155 2.13, N159 2.13, N158 2.20", "Ti137": "O210 1.75, N154 2.09, N155 2.10, N142 2.16, N158 2.18, N117 2.44", "Mo209": "O211 1.78, O210 2.03, N158 2.08, C189 2.20, Cl212 2.34", "Cl213": "Ti132 2.36"}, "bader_charges_e": {"Ti123": 1.84, "Ti137": 2.05, "Mo209": 1.9, "Cl213": -0.63}, "work_function_eV": 4.14, "dipole_e_Å": -1.63}, {"state": "the products on the surface", "energy_eV": -3.95, "lengths_Å": {"Mo209–Cl213": 5.03, "Mo209–Ti137": 2.9, "Cl213–Ti123": 3.79}, "height_of_its_Mo_above_the_undisturbed_layer's_highest_heavy_atom_Å": -2.6, "bonded_neighbours_Å": {"Ti123": "N156 2.07, N159 2.11, N103 2.14, N158 2.14, N155 2.15, Cl212 2.46", "Ti137": "O210 1.78, N154 2.08, N155 2.13, N142 2.15, N158 2.19, N117 2.40", "Mo209": "O211 1.82, O210 1.99, N158 2.03, C189 2.22, Cl212 2.48", "Cl213": "Ti132 2.26"}, "bader_charges_e": {"Ti123": 1.91, "Ti137": 2.04, "Mo209": 1.8, "Cl213": -0.58}, "work_function_eV": 3.91, "dipole_e_Å": -1.41}], "positions_Å": {"the reaction's top": "N103 12.02 9.36 10.28; N117 9.35 8.01 10.24; Ti123 12.02 9.43 12.33; Ti132 10.70 12.02 12.45; Ti137 9.31 8.04 12.68; Ti140 10.71 5.29 12.38; N142 8.69 6.01 12.29; N154 7.35 8.67 12.34; N155 9.97 9.99 12.24; N156 12.73 11.37 12.24; N158 11.35 7.34 12.37; N159 14.03 8.72 12.35; C189 13.60 6.51 14.75; Mo209 11.50 7.05 14.42; O210 9.69 7.96 14.39; O211 10.94 5.36 14.38; Cl212 11.82 8.27 16.39; Cl213 11.02 11.13 14.61"}, "notes_on_the_results": {"doubts": ["The search moved inhibitors by up to 2.2 Å across the face, and the energies include that. No barrier to those moves was calculated, so the layer may block more than this shows."]}}], "not_searched": ["No further reaction was searched, since in the learned potential the precursor reacts freely with the face itself."], "note_on_the_rates": "The bound precursor hardly leaves at these temperatures, so its metal is taken up however slowly it then reacts.", "rates": {"celsius": [250, 400, 550], "gas_pressure_Pa": 10, "log10_collisions_with_a_site_per_second": [4.2, 4.2, 4.1], "the_whole_molecule": {"vibrations": "estimated", "entropy_of_adsorption_J_per_mol_K_at_400_C_and_1_bar": -214, "desorption": {"log10_prefactor_per_second_at_400_C": 19.1, "arrhenius_activation_energy_eV_at_400_C": {"r²SCAN+rVV10": 4.21, "rev-vdW-DF2": 3.62, "optB88-vdW": 3.86}, "log10_rate_constant_per_second": {"r²SCAN+rVV10": [-21.5, -12.4, -6.7], "rev-vdW-DF2": [-15.7, -8.0, -3.0], "optB88-vdW": [-18.1, -9.8, -4.6], "spread": [5.8, 4.4, 3.7]}}, "log10_share_of_sites_taken_if_it_did_not_react": {"r²SCAN+rVV10": [0.0, 0.0, 0.0], "rev-vdW-DF2": [0.0, 0.0, 0.0], "optB88-vdW": [0.0, 0.0, 0.0], "spread": [0.0, 0.0, 0.0]}}, "reactions": [{"equation": "MoO₂Cl₂ → MoO₂Cl* + Cl*", "note": "By r²SCAN+rVV10 at 250 °C its product mostly falls back, so its rate rests on the assumed further step, and would be higher if that is quicker.", "vibrations": "from the clean face and estimated", "over_its_transition_state_from_the_bound_molecule": {"log10_prefactor_per_second_at_400_C": 13.2, "arrhenius_activation_energy_eV_at_400_C": {"r²SCAN+rVV10": 0.86, "rev-vdW-DF2": 0.83, "optB88-vdW": 0.81}, "log10_rate_constant_per_second": {"r²SCAN+rVV10": [5.0, 6.8, 8.0], "rev-vdW-DF2": [5.2, 7.0, 8.1], "optB88-vdW": [5.4, 7.1, 8.2], "spread": [0.4, 0.3, 0.2]}}, "log10_reverse_rate_constant_per_second": {"r²SCAN+rVV10": [7.6, 8.7, 9.3], "rev-vdW-DF2": [8.5, 9.3, 9.8], "optB88-vdW": [8.7, 9.5, 10.0], "spread": [1.1, 0.8, 0.7]}, "log10_rate_of_first_reaching_its_product_per_site_per_second": {"r²SCAN+rVV10": [4.1, 4.2, 4.1], "rev-vdW-DF2": [4.2, 4.2, 4.1], "optB88-vdW": [4.2, 4.2, 4.1], "spread": [0.1, 0.0, 0.0]}, "log10_rate_per_site_per_second": {"r²SCAN+rVV10": [-2.7, -1.9, -1.3], "rev-vdW-DF2": [-3.3, -2.3, -1.7], "optB88-vdW": [-3.3, -2.3, -1.7], "spread": [0.6, 0.4, 0.4]}}]}, "notes_on_the_results": {"doubts": ["The program warned of the electronic state or energy of the layer alone (density in vacuum)."]}}, "run_times": ["annealing of the layer with the learned potential PET-MAD and D3(BJ), 2 runs (208 to 216 atoms): 447 to 828 s each on 16 vCPUs (AMD EPYC).", "search for the precursor's poses on the layer with the learned potential PET-MAD and D3(BJ), 2 runs (213 to 221 atoms): 943 to 1,034 s each on 16 vCPUs (AMD EPYC).", "search for the precursor's reaction in the layer with the learned potential PET-MAD and D3(BJ), 3 runs (213 to 221 atoms): 2,008 to 3,689 s each on 16 vCPUs (AMD EPYC, Intel Xeon).", "r²SCAN+rVV10 relaxation of a molecule in the DFT code, with the learned potential PET-MAD choosing the steps (5 atoms): 22 s on 8 vCPUs (AMD EPYC).", "r²SCAN+rVV10 single point of a molecule in the DFT code, with a search for lower electronic states (5 atoms): 33 s on 8 vCPUs (AMD EPYC).", "r²SCAN+rVV10 relaxation, with the learned potential PET-MAD choosing the steps, 13 runs (208 to 221 atoms): 167 to 1,199 s each on 16 vCPUs (AMD EPYC, Intel Xeon).", "anneals by molecular dynamics, and relaxations with a learned potential, and not DFT, 5 runs (213 to 221 atoms): 140 to 184 s each on one shared H100.", "r²SCAN+rVV10 single point, with a search for lower electronic states, 10 runs (208 to 221 atoms): 1,442 to 6,994 s each on 16 vCPUs (AMD EPYC, Intel Xeon).", "r²SCAN+rVV10 relaxation, with the learned potential PET-MAD choosing the steps (221 atoms): 426 s on 32 vCPUs (AMD EPYC).", "r²SCAN+rVV10 single point, with a search for lower electronic states, 2 runs (221 atoms): 533 to 1,466 s each on 32 vCPUs (Intel Xeon).", "r²SCAN+rVV10 search for a saddle in the DFT code, with the learned potential PET-MAD choosing the steps, 4 runs (213 to 221 atoms): 444 to 1,722 s each on 16 vCPUs (AMD EPYC, Intel Xeon).", "r²SCAN+rVV10 search for a saddle in the DFT code, with the learned potential PET-MAD choosing the steps (221 atoms): 4,576 s on 32 vCPUs (Intel Xeon).", "rev-vdW-DF2 single point, with a search for lower electronic states, 7 runs (208 to 221 atoms): 375 to 1,934 s each on 16 vCPUs (AMD EPYC, Intel Xeon).", "optB88-vdW single point, with a search for lower electronic states, 7 runs (208 to 221 atoms): 662 to 2,061 s each on 16 vCPUs (AMD EPYC, Intel Xeon).", "rev-vdW-DF2 single point of a molecule in the DFT code, with a search for lower electronic states (5 atoms): 16 s on 8 vCPUs (AMD EPYC).", "optB88-vdW single point of a molecule in the DFT code, with a search for lower electronic states (5 atoms): 15 s on 8 vCPUs (AMD EPYC).", "rev-vdW-DF2 single point, with a search for lower electronic states, 3 runs (221 atoms): 355 to 755 s each on 32 vCPUs (AMD EPYC, Intel Xeon).", "optB88-vdW single point, with a search for lower electronic states, 3 runs (221 atoms): 447 to 632 s each on 32 vCPUs (AMD EPYC, Intel Xeon)."]}